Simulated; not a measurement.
{"formula": "Ag6MnGeS8", "space_group": "F-43m", "property": "relaxed structure and formation energy", "method": {"name": "r²SCAN", "program": "dft", "known_error": "On magnetic metals in our tests, it missed measured formation enthalpies by 0.08 eV per atom and volumes by 2% on average. Its competing phases and elements may have used any of our builds. Put on one zero, their energies agreed within 0.13 meV per atom in nine of ten, but about one magnetic run in fifty ended in another state."}, "notes": ["A learned potential took the relaxation's first steps, and DFT finished it. No distortion of lower symmetry was looked for, except any that an order of spins or orbitals brings, so the crystal may be unstable against one.", "The hull is built from a list of measured and predicted phases of these elements, in the same method. Most of those were relaxed by a learned potential and then loosely by DFT, which in a few left the potential's cell as it was.", "In our tests the cohesive energies of 22 transition metals missed by 0.4 eV per atom on average, and a compound carries its elements' errors in proportion.", "The states at the Fermi level are averaged over about 0.1 eV.", "A label such as S1 counts that element's sites, in the structure's order.", "Our list of phases has no other structure of this formula, so none was compared.", "Without a U, r²SCAN can turn an insulating sulfide or selenide with moments into a metal, as r²SCAN did GaV₄S₈ in our tests, though most such metals had no gap in HSE06 either.", "r²SCAN can give a metal moments that are too large, or that the real one lacks, and can choose the wrong order."], "structure": {"cell": {"a": 11.213}, "sites": [["Ag", "24f", 0.2439, 0, 0], ["Mn", "4c", 0.25, 0.25, 0.25], ["Ge", "4d", 0.75, 0.75, 0.75], ["S", "16e", 0.1386, 0.1386, 0.1386], ["S", "16e", 0.6352, 0.6352, 0.6352]], "relaxed_in": "r²SCAN", "before_relaxation": {"source": "a calculated one, made by putting other elements into a structure from the Materials Project or the Crystallography Open Database and relaxing it with the learned potential PET-OMat", "space_group": "F-43m", "cell": {"a": 11.265}, "sites": [["Ag", "24f", 0.2449, 0, 0], ["Mn", "4c", 0.25, 0.25, 0.25], ["Ge", "4d", 0.75, 0.75, 0.75], ["S", "16e", 0.1414, 0.1414, 0.1414], ["S", "16e", 0.6346, 0.6346, 0.6346]]}}, "values": {"formation_energy_eV_per_atom": -0.243, "energy_above_hull_meV_per_atom": 82, "cohesive_energy_eV_per_atom": 3.24, "band_gap_eV": 0.0, "states_at_fermi_level_per_eV_per_atom": 0.48, "unenhanced_sommerfeld_coefficient_mJ_per_K2_per_mol_of_atoms": 1.13, "density_g_per_cm3": 4.86, "volume_Å3_per_atom": 22.03, "magnetic_order": "ferromagnetic", "kind_of_order_is_decided_in_this_method": true, "net_moment_μB_per_formula_unit": 1.5, "dimensions_of_bonding": 3, "is_polar": false, "nearest_neighbours_Å": {"Mn–S": 2.16, "Ge–S": 2.23, "Ag–S": 2.49}, "neighbours": {"Ag": "4 S (2 at 2.49 and 2 at 2.54 Å) [AgS₄ tetrahedron, angles 105 to 124°]", "Mn": "4 S at 2.16 Å [MnS₄ tetrahedron]", "Ge": "4 S at 2.23 Å [GeS₄ tetrahedron]", "S1": "1 Mn at 2.16 Å and 3 Ag at 2.49 Å", "S2": "1 Ge at 2.23 Å and 3 Ag at 2.54 Å"}, "shortest_distances_of_other_pairs_Å": {"Ag–Ag": 3.87, "Ag–Mn": 3.96, "Ag–Ge": 3.96}, "lowest_mixture_of_other_formulas": [{"formula": "Ag8GeS6", "space_group": "Pna2_1", "share_of_atoms": 0.625, "formation_energy_eV_per_atom": -0.225, "structure_is_from": "the Materials Project"}, {"formula": "Ag2MnGeS4", "space_group": "Pna2_1", "share_of_atoms": 0.167, "formation_energy_eV_per_atom": -0.521, "structure_is_by_analogy": true}, {"formula": "MnS2", "space_group": "P-3m1", "share_of_atoms": 0.125, "formation_energy_eV_per_atom": -0.782, "structure_is_by_analogy": true}, {"formula": "S", "share_of_atoms": 0.083}], "energy_above_that_mixture_meV_per_atom": 82}, "notes_on_the_results": {"notes": ["Through its 4 S, Ag shares corners with 8 Ag (Ag–S–Ag 102 to 106°), 2 Mn and 2 Ge. Through its 4 S, Mn shares corners with 12 Ag. Through its 4 S, Ge shares corners with 12 Ag.", "The formation energy is relative to fcc Ag, antiferromagnetic δ-Mn (lower in r²SCAN than its usual form), diamond Ge and orthorhombic S₈."]}, "run_times": {"relaxation_and_ground_state": ["The learned potential PET-OMat, first guess at the structure, which DFT may not use (16 atoms): 12 s on 4 vCPUs (AMD EPYC).", "r²SCAN single point, 11 runs (16 atoms): from 17 s (3×3×3 k-mesh, spin-polarised) to 35 s (128 k-points, spin-polarised, light settings) on 4 vCPUs (AMD EPYC), summing to 4.7 min.", "r²SCAN single point, 10 runs (spin-polarised): from 14 s (16 atoms, 256 k-points, light settings) to 5.6 min (64 atoms, 256 k-points) on 16 vCPUs (AMD EPYC), summing to 13 min.", "r²SCAN relaxation, 6 runs: from 14 s (16 atoms, 5×5×5 k-mesh, 5 steps) to 2.9 min (64 atoms, 49 k-points, spin-polarised, 5 steps) on 16 vCPUs (AMD EPYC), summing to 6.5 min.", "r²SCAN single point with band energies, 3 runs (16 atoms, 676 k-points, spin-polarised): from 56 s (bands at 21 k-points) to 99 s (bands at 91 k-points) on 16 vCPUs (AMD EPYC), summing to 3.8 min.", "Together these used 6.6 vCPU-hours."]}}